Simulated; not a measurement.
{"series": "Pairs of a vacancy of Zn with a defect on a site of Zn in zinc-blende ZnSe, at the charge -3", "what_changes": "the partner", "about": "These values are gathered from the members' own records, and the series may have further members that aren't given here. A pair of members is compared in the methods that have both. The methods disagree on it if two put it in opposite orders, each by more than any stated margin, and it's otherwise too close to tell if one is within that margin. Signs are counted likewise. A percentage is null where the mean size is within the margin. Agreement between methods doesn't show that they're right.", "quantities": [{"quantity": "the relaxation volume with the Fermi level tied to the valence band's edge, in Å³", "methods_and_checks": ["Plane-wave PAW DFT, from supercells' stresses, with each method on its own lattice. Against measurements, and as a share of their mean size, HSE06 missed the volumes of 12 dopants in Si, Ge, GaAs and diamond by 20% on average, the pressure shifts of 16 levels in Si, Ge, GaAs and InP by 19%, and the traceless dipoles of 6 defects in Si and diamond by 26%, with every clear sign right. Most of those levels' shifts are largely the band's own. No other host was checked, and so no oxide or nitride."], "members": [{"member": "Li on a site of Zn", "note": "In the search this pair lay above its separated parts at every Fermi level, so it isn't bound, and would last only while they can't move. This volume probably depends on the supercell.", "HSE06": -9.0, "DD-r²SCAN": -9.4, "r²SCAN": -10.5}, {"member": "a vacancy of Zn", "note": "In the search this pair lay above its separated parts at every Fermi level, so it isn't bound, and would last only while they can't move.", "HSE06": -18.1, "DD-r²SCAN": -19.2, "r²SCAN": -21.2}], "agreement": {"margin": 0.7, "all methods": {"on_each_member's_sign": {"agree": 2, "disagree": 0}, "on_each_pair's_order": {"agree": 1, "disagree": 0}}, "DD-r²SCAN against HSE06": {"on_each_member's_sign": {"agree": 2, "disagree": 0}, "on_each_pair's_order": {"agree": 1, "disagree": 0}, "mean_difference": -0.75, "mean_absolute_difference_as_percent_of_the_mean_size": 5.5, "mean_absolute_difference_in_changes_between_members_as_percent_of_their_mean_size": 7.7}, "r²SCAN against HSE06": {"on_each_member's_sign": {"agree": 2, "disagree": 0}, "on_each_pair's_order": {"agree": 1, "disagree": 0}, "mean_difference": -2.3, "mean_absolute_difference_as_percent_of_the_mean_size": 17.0, "mean_absolute_difference_in_changes_between_members_as_percent_of_their_mean_size": 17.6}}}]}